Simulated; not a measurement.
{"formula": "Zr4NiN2", "space_group": "Cmcm", "property": "surface energy and work function", "of": {"face": "(1 0 0)", "termination": "Zr4NiN2, with Zr4NiN2 at 1.65 Å beneath it as cut"}, "method": {"name": "r²SCAN on a slab", "program": "dft", "known_error": "In our r²SCAN tests, work functions were 0.2 eV too low on average and up to 0.7 (37 faces of 16 crystals), and five elements' mean surface energies within 21% of measurement; compounds' are untested."}, "notes": ["The slab has no spin, so any moment that Ni would take up at the face is left out.", "The surface stress is rough: in our test on one face of a metal, it went from 0.8 to 1.9 N/m with the mesh and the thickness.", "The slab is bare and stoichiometric. A learned potential (PET-OMat) chose its cut and starting positions, from which r²SCAN relaxed it. A reconstruction may have been missed, and no other thickness was tried."], "structure": {"cell": {"a": 3.296, "b": 10.975, "c": 11.65}, "sites": [["Zr", "4a", 0, 0, 0], ["Zr", "4c", 0, 0.4336, 0.25], ["Zr", "8f", 0, 0.2663, 0.6106], ["Ni", "4c", 0, 0.1131, 0.25], ["N", "8f", 0, 0.3659, 0.0604]], "relaxed_in": "r²SCAN", "starting_structure": "a calculated one from the Alexandria database", "slab": {"atoms": 98, "thickness_A": 11.5, "surface_cell": {"a": 10.97, "b": 11.65, "gamma": 90.0}}}, "values": {"surface_energy_J_per_m2": 2.3, "work_function_eV": 3.3, "tensile_surface_stress_averaged_over_directions_N_per_m": 2.5, "outer_atoms_move_out_from_slab_middle_A": {"Zr": {"least": -0.21, "greatest": 0.01}, "Ni": 0.07, "N": -0.16}}, "ground_state": {"method": "r²SCAN", "program": "dft", "energy_above_hull_meV_per_atom": 2, "magnetic_order": "none"}, "notes_on_the_results": {"notes": ["The cut breaks 34.4 Zr–Zr (3.08 to 3.42 Å), 12.5 Zr–N (2.27 to 2.32 Å) and 9.4 Zr–Ni (2.57 to 2.67 Å) bonds per nm², for the two new faces together."]}, "run_times": {"this_property": ["The learned potential PET-OMat, first guess at the structure, which DFT may not use (14 atoms): 7 s on 4 vCPUs (AMD EPYC).", "The learned potential PET-OMat, screening and relaxations of candidate slabs, 3 runs (at most 112 atoms): from 34 s (1 face) to 4.5 min (14 faces) on 16 vCPUs, summing to 6.1 min.", "r²SCAN relaxation in a fixed cell, 3 runs (cell with vacuum): from 48 s (14 atoms, 121 k-points, 6 steps) to 4.2 min (98 atoms, 16 k-points, 6 steps) on 16 vCPUs (Intel Xeon), summing to 7.6 min.", "r²SCAN single point, 6 runs: from 37 s (14 atoms, 1,020 k-points) to 3.2 min (98 atoms, 25 k-points, cell with vacuum) on 16 vCPUs (Intel Xeon), summing to 9.3 min.", "Together these used 6.2 vCPU-hours.", "These runs were for 3 cuts of its faces together."]}}